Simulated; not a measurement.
{"material": "amorphous Er₀.₆Nb₀.₄O₁.₉ on GaN", "family": "amorphous insulators on GaN and silicon carbide", "design": {"channel": "GaN", "host": "Er", "guest": "Nb", "share": 0.4, "nitrogen": 0}, "what": "one periodic stack of amorphous Er₀.₆Nb₀.₄O₁.₉ and GaN(0001), with two interfaces", "formula": "Er22Ga120Nb14H18N120O77", "method": "Quenched from the melt with the learned potential PET-MAD, and partly relaxed in r²SCAN (our DFT code) with the channel's inner planes held. The barriers use this stack's line-up, HSE06 edges for the channel, and dielectric-dependent PBE0 edges for the vibrating glass. The channel is two mirrored halves, whose backs are capped with hydrogen and face each other across a gap.", "check_against_measurements": {"summary": "Barriers for holes were compared with 18 photoemission values from three groups, mostly of simple oxides on GaN. A change of insulator within one group's values was 0.63 eV off, against 1.03 eV for predicting no change, but among the metal oxides alone it was hardly better than predicting no change. Barriers for electrons failed the same check (1.6 eV off, no better than no change), and oxynitrides, the interface's own dipole and the other properties are unchecked.", "properties": {"barrier for holes": {"bar": "missed, with an error in a change of 0.63 eV, where 0.5 was allowed and predicting no change gives 1.03", "least_change_taken_as_resolved": "0.65 eV"}}, "failed": {"barrier for electrons": "an error in a change of 1.63 eV, against a bar of 0.50 and 1.60 for predicting no change"}}, "known_limit": "Against 12 measured cases on GaN and SiC, ten of this method's conduction edges were within about 0.8 eV, as often high as low. MgO's was about 3 eV too low, and that of an oxide of Al and Ti 1.5 eV too high. So a change in the barrier for electrons between insulators was no better than predicting none. Where our DFT code holds a lanthanide's 4f shell in the core, it uses pslibrary's PAW files with an added f projector. That projector was set by agreement with VASP, so a repeat in VASP isn't wholly independent.", "caveats": ["The learned potential treated Er as Y. DFT has Er with its 4f shell in the core, so the edges leave out any 4f levels.", "By our own rule, a cell is partly crystallised if its cations' strongest Bragg peak is over half a perfect crystal's. Glassy ones have 0.15 to 0.4 of it, and some lie between.", "The hybrid's gaps of these glasses can miss those of real films by about 2 eV either way. Silica's is 9.9 eV against a measured 8.9 (Afanas'ev and Stesmans, 2000), and MgO's barriers on GaN are 2.3 eV for holes and 0.1 for electrons, against a measured 1.2 and 2.8 (Supardan and colleagues, 2019)."], "quench_ps": 13.8, "partly_crystallised": false, "strongest_bragg_peak_of_the_cations": 0.464, "barriers_ev": {"electrons": 0.717, "holes": 1.499}, "r2scan_gap_at_one_k_point_ev": 2.287, "largest_force_left_ev_angstrom": 0.644, "structure_from_learned_potential": {"lattice_angstrom": [[9.567, 5.524, 0.0], [-9.567, 5.524, 0.0], [0.0, 0.0, 45.406]], "sites_fractional": [["Ga", 0.0009, 0.4987, 0.6177], ["Ga", 0.165, 0.8316, 0.6159], ["Ga", 0.0004, 0.0013, 0.6177], ["Ga", 0.168, 0.3379, 0.6161], ["Ga", 0.3378, 0.6701, 0.6173], ["Ga", 0.3309, 0.1638, 0.617], ["Ga", 0.4966, 0.4989, 0.6161], ["Ga", 0.6691, 0.8358, 0.6173], ["Ga", 0.4992, 0.9983, 0.6201], ["Ga", 0.6589, 0.331, 0.6217], ["Ga", 0.8343, 0.6663, 0.6175], ["Ga", 0.835, 0.1672, 0.6201], ["N", 0.1669, 0.6649, 0.6035], ["N", 0.3336, 0.9987, 0.6039], ["N", 0.1676, 0.1681, 0.6036], ["N", 0.3351, 0.5035, 0.6024], ["N", 0.5032, 0.8371, 0.6034], ["N", 0.4983, 0.3314, 0.6038], ["N", 0.6669, 0.6653, 0.6043], ["N", 0.8346, 0.0029, 0.6036], ["N", 0.6654, 0.1676, 0.6063], ["N", 0.8294, 0.4956, 0.6054], ["N", 0.9986, 0.8333, 0.6031], ["N", 0.9975, 0.333, 0.6032], ["Ga", 0.1667, 0.6658, 0.5606], ["Ga", 0.3343, 1.0, 0.5608], ["Ga", 0.1668, 0.1667, 0.5607], ["Ga", 0.3335, 0.5006, 0.5601], ["Ga", 0.5005, 0.8343, 0.5608], ["Ga", 0.5006, 0.3328, 0.5608], ["Ga", 0.6669, 0.6667, 0.5608], ["Ga", 0.8336, 0.0011, 0.561], ["Ga", 0.6667, 0.1669, 0.5623], ["Ga", 0.8322, 0.4985, 0.5616], ["Ga", 0.9996, 0.8336, 0.5604], ["Ga", 0.9989, 0.3328, 0.5607], ["N", 0.0, 0.5, 0.5466], ["N", 0.1667, 0.8333, 0.5466], ["N", 0.0, 0.0, 0.5466], ["N", 0.1667, 0.3333, 0.5466], ["N", 0.3333, 0.6667, 0.5466], ["N", 0.3333, 0.1667, 0.5466], ["N", 0.5, 0.5, 0.5466], ["N", 0.6667, 0.8333, 0.5466], ["N", 0.5, 0.0, 0.5466], ["N", 0.6667, 0.3333, 0.5466], ["N", 0.8333, 0.6667, 0.5466], ["N", 0.8333, 0.1667, 0.5466], ["Ga", 0.0, 0.5, 0.5035], ["Ga", 0.1667, 0.8333, 0.5035], ["Ga", 0.0, 0.0, 0.5035], ["Ga", 0.1667, 0.3333, 0.5035], ["Ga", 0.3333, 0.6667, 0.5035], ["Ga", 0.3333, 0.1667, 0.5035], ["Ga", 0.5, 0.5, 0.5035], ["Ga", 0.6667, 0.8333, 0.5035], ["Ga", 0.5, 0.0, 0.5035], ["Ga", 0.6667, 0.3333, 0.5035], ["Ga", 0.8333, 0.6667, 0.5035], ["Ga", 0.8333, 0.1667, 0.5035], ["N", 0.1667, 0.6667, 0.4894], ["N", 0.3333, 1.0, 0.4894], ["N", 0.1667, 0.1667, 0.4894], ["N", 0.3333, 0.5, 0.4894], ["N", 0.5, 0.8333, 0.4894], ["N", 0.5, 0.3333, 0.4894], ["N", 0.6667, 0.6667, 0.4894], ["N", 0.8333, 1.0, 0.4894], ["N", 0.6667, 0.1667, 0.4894], ["N", 0.8333, 0.5, 0.4894], ["N", 0.0, 0.8333, 0.4894], ["N", 1.0, 0.3333, 0.4894], ["Ga", 0.1667, 0.6667, 0.4463], ["Ga", 0.3333, 1.0, 0.4463], ["Ga", 0.1667, 0.1667, 0.4463], ["Ga", 0.3333, 0.5, 0.4463], ["Ga", 0.5, 0.8333, 0.4463], ["Ga", 0.5, 0.3333, 0.4463], ["Ga", 0.6667, 0.6667, 0.4463], ["Ga", 0.8333, 1.0, 0.4463], ["Ga", 0.6667, 0.1667, 0.4463], ["Ga", 0.8333, 0.5, 0.4463], ["Ga", 0.0, 0.8333, 0.4463], ["Ga", 1.0, 0.3333, 0.4463], ["N", 0.0, 0.5, 0.4322], ["N", 0.1667, 0.8333, 0.4322], ["N", 0.0, 0.0, 0.4322], ["N", 0.1667, 0.3333, 0.4322], ["N", 0.3333, 0.6667, 0.4322], ["N", 0.3333, 0.1667, 0.4322], ["N", 0.5, 0.5, 0.4322], ["N", 0.6667, 0.8333, 0.4322], ["N", 0.5, 0.0, 0.4322], ["N", 0.6667, 0.3333, 0.4322], ["N", 0.8333, 0.6667, 0.4322], ["N", 0.8333, 0.1667, 0.4322], ["Ga", 0.0, 0.5, 0.3891], ["Ga", 0.1667, 0.8333, 0.3891], ["Ga", 0.0, 0.0, 0.3891], ["Ga", 0.1667, 0.3333, 0.3891], ["Ga", 0.3333, 0.6667, 0.3891], ["Ga", 0.3333, 0.1667, 0.3891], ["Ga", 0.5, 0.5, 0.3891], ["Ga", 0.6667, 0.8333, 0.3891], ["Ga", 0.5, 0.0, 0.3891], ["Ga", 0.6667, 0.3333, 0.3891], ["Ga", 0.8333, 0.6667, 0.3891], ["Ga", 0.8333, 0.1667, 0.3891], ["N", 0.1667, 0.6667, 0.375], ["N", 0.3333, 1.0, 0.375], ["N", 0.1667, 0.1667, 0.375], ["N", 0.3333, 0.5, 0.375], ["N", 0.5, 0.8333, 0.375], ["N", 0.5, 0.3333, 0.375], ["N", 0.6667, 0.6667, 0.375], ["N", 0.8333, 1.0, 0.375], ["N", 0.6667, 0.1667, 0.375], ["N", 0.8333, 0.5, 0.375], ["N", 0.0, 0.8333, 0.375], ["N", 1.0, 0.3333, 0.375], ["H", 0.3333, 1.0, 0.3526], ["H", 0.1667, 0.1667, 0.3526], ["H", 0.3333, 0.5, 0.3526], ["H", 0.5, 0.8333, 0.3526], ["H", 0.6667, 0.6667, 0.3526], ["H", 0.6667, 0.1667, 0.3526], ["H", 0.8333, 0.5, 0.3526], ["H", 0.0, 0.8333, 0.3526], ["H", 1.0, 0.3333, 0.3526], ["Ga", 0.0013, 0.4976, 0.0011], ["Ga", 0.1612, 0.8277, 0.0044], ["Ga", 0.9995, 0.9998, 0.999], ["Ga", 0.1725, 0.3376, 0.9971], ["Ga", 0.3342, 0.668, 0.0008], ["Ga", 0.3326, 0.165, 0.9988], ["Ga", 0.5018, 0.505, 0.999], ["Ga", 0.6662, 0.8374, 0.9989], ["Ga", 0.4976, 0.9986, 0.9999], ["Ga", 0.6689, 0.3338, 0.0003], ["Ga", 0.8337, 0.6689, 0.0004], ["Ga", 0.8325, 0.1657, 0.9999], ["N", 0.1663, 0.6622, 0.0155], ["N", 0.3302, 0.9983, 0.0145], ["N", 0.1685, 0.1696, 0.013], ["N", 0.3352, 0.5009, 0.0138], ["N", 0.4992, 0.8335, 0.0145], ["N", 0.5008, 0.3355, 0.0129], ["N", 0.668, 0.6696, 0.0133], ["N", 0.8329, 0.0011, 0.0141], ["N", 0.6658, 0.1658, 0.014], ["N", 0.8351, 0.5021, 0.0141], ["N", 0.9964, 0.8335, 0.0152], ["N", 0.0027, 0.3318, 0.0133], ["Ga", 0.167, 0.6654, 0.058], ["Ga", 0.3338, 0.0008, 0.0573], ["Ga", 0.167, 0.1674, 0.0561], ["Ga", 0.3332, 0.4994, 0.0567], ["Ga", 0.5002, 0.8334, 0.0571], ["Ga", 0.4998, 0.3337, 0.0564], ["Ga", 0.6666, 0.6672, 0.0567], ["Ga", 0.8333, 0.0, 0.0567], ["Ga", 0.6667, 0.1663, 0.057], ["Ga", 0.8336, 0.5005, 0.0572], ["Ga", 0.9987, 0.8338, 0.0577], ["Ga", 0.001, 0.3327, 0.0566], ["N", 0.0, 0.5, 0.0713], ["N", 0.1667, 0.8333, 0.0713], ["N", 0.0, 0.0, 0.0713], ["N", 0.1667, 0.3333, 0.0713], ["N", 0.3333, 0.6667, 0.0713], ["N", 0.3333, 0.1667, 0.0713], ["N", 0.5, 0.5, 0.0713], ["N", 0.6667, 0.8333, 0.0713], ["N", 0.5, 0.0, 0.0713], ["N", 0.6667, 0.3333, 0.0713], ["N", 0.8333, 0.6667, 0.0713], ["N", 0.8333, 0.1667, 0.0713], ["Ga", 0.0, 0.5, 0.1144], ["Ga", 0.1667, 0.8333, 0.1144], ["Ga", 0.0, 0.0, 0.1144], ["Ga", 0.1667, 0.3333, 0.1144], ["Ga", 0.3333, 0.6667, 0.1144], ["Ga", 0.3333, 0.1667, 0.1144], ["Ga", 0.5, 0.5, 0.1144], ["Ga", 0.6667, 0.8333, 0.1144], ["Ga", 0.5, 0.0, 0.1144], ["Ga", 0.6667, 0.3333, 0.1144], ["Ga", 0.8333, 0.6667, 0.1144], ["Ga", 0.8333, 0.1667, 0.1144], ["N", 0.1667, 0.6667, 0.1285], ["N", 0.3333, 1.0, 0.1285], ["N", 0.1667, 0.1667, 0.1285], ["N", 0.3333, 0.5, 0.1285], ["N", 0.5, 0.8333, 0.1285], ["N", 0.5, 0.3333, 0.1285], ["N", 0.6667, 0.6667, 0.1285], ["N", 0.8333, 1.0, 0.1285], ["N", 0.6667, 0.1667, 0.1285], ["N", 0.8333, 0.5, 0.1285], ["N", 0.0, 0.8333, 0.1285], ["N", 1.0, 0.3333, 0.1285], ["Ga", 0.1667, 0.6667, 0.1716], ["Ga", 0.3333, 1.0, 0.1716], ["Ga", 0.1667, 0.1667, 0.1716], ["Ga", 0.3333, 0.5, 0.1716], ["Ga", 0.5, 0.8333, 0.1716], ["Ga", 0.5, 0.3333, 0.1716], ["Ga", 0.6667, 0.6667, 0.1716], ["Ga", 0.8333, 1.0, 0.1716], ["Ga", 0.6667, 0.1667, 0.1716], ["Ga", 0.8333, 0.5, 0.1716], ["Ga", 0.0, 0.8333, 0.1716], ["Ga", 1.0, 0.3333, 0.1716], ["N", 0.0, 0.5, 0.1857], ["N", 0.1667, 0.8333, 0.1857], ["N", 0.0, 0.0, 0.1857], ["N", 0.1667, 0.3333, 0.1857], ["N", 0.3333, 0.6667, 0.1857], ["N", 0.3333, 0.1667, 0.1857], ["N", 0.5, 0.5, 0.1857], ["N", 0.6667, 0.8333, 0.1857], ["N", 0.5, 0.0, 0.1857], ["N", 0.6667, 0.3333, 0.1857], ["N", 0.8333, 0.6667, 0.1857], ["N", 0.8333, 0.1667, 0.1857], ["Ga", 0.0, 0.5, 0.2288], ["Ga", 0.1667, 0.8333, 0.2288], ["Ga", 0.0, 0.0, 0.2288], ["Ga", 0.1667, 0.3333, 0.2288], ["Ga", 0.3333, 0.6667, 0.2288], ["Ga", 0.3333, 0.1667, 0.2288], ["Ga", 0.5, 0.5, 0.2288], ["Ga", 0.6667, 0.8333, 0.2288], ["Ga", 0.5, 0.0, 0.2288], ["Ga", 0.6667, 0.3333, 0.2288], ["Ga", 0.8333, 0.6667, 0.2288], ["Ga", 0.8333, 0.1667, 0.2288], ["N", 0.1667, 0.6667, 0.2429], ["N", 0.3333, 1.0, 0.2429], ["N", 0.1667, 0.1667, 0.2429], ["N", 0.3333, 0.5, 0.2429], ["N", 0.5, 0.8333, 0.2429], ["N", 0.5, 0.3333, 0.2429], ["N", 0.6667, 0.6667, 0.2429], ["N", 0.8333, 1.0, 0.2429], ["N", 0.6667, 0.1667, 0.2429], ["N", 0.8333, 0.5, 0.2429], ["N", 0.0, 0.8333, 0.2429], ["N", 1.0, 0.3333, 0.2429], ["H", 0.3333, 1.0, 0.2654], ["H", 0.1667, 0.1667, 0.2654], ["H", 0.3333, 0.5, 0.2654], ["H", 0.5, 0.8333, 0.2654], ["H", 0.6667, 0.6667, 0.2654], ["H", 0.6667, 0.1667, 0.2654], ["H", 0.8333, 0.5, 0.2654], ["H", 0.0, 0.8333, 0.2654], ["H", 1.0, 0.3333, 0.2654], ["O", 0.1932, 0.7092, 0.7056], ["Nb", 0.8591, 0.9543, 0.8699], ["O", 0.3389, 0.1552, 0.6589], ["Nb", 0.5344, 0.5974, 0.7357], ["O", 0.6013, 0.0944, 0.8325], ["Er", 0.5219, 0.8259, 0.6864], ["O", 0.0042, 0.5457, 0.8599], ["O", 0.5545, 0.4676, 0.7147], ["O", 0.8294, 0.7752, 0.883], ["O", 0.5597, 0.6423, 0.8145], ["O", 0.3949, 0.6278, 0.7163], ["O", 0.3081, 0.4436, 0.8475], ["Nb", 0.1853, 0.0694, 0.87], ["O", 0.0655, 0.1535, 0.8827], ["O", 0.5399, 0.2788, 0.7688], ["O", 0.5083, 0.5176, 0.9574], ["Nb", 0.4441, 0.424, 0.8684], ["Nb", 0.0056, 0.6728, 0.682], ["O", 0.8351, 0.1743, 0.786], ["O", 0.6792, 0.8357, 0.6575], ["O", 0.1284, 0.785, 0.9647], ["O", 0.8606, 0.6759, 0.659], ["O", 0.9982, 0.0001, 0.9596], ["O", 0.5827, 0.4289, 0.8421], ["O", 0.955, 0.3088, 0.9087], ["Nb", 0.7898, 0.2068, 0.8237], ["O", 0.8038, 0.9803, 0.9078], ["O", 0.9225, 0.5071, 0.7765], ["Er", 0.7932, 0.5564, 0.8679], ["O", 0.0913, 0.7437, 0.9081], ["O", 0.4319, 0.7522, 0.7727], ["O", 0.5048, 0.0278, 0.7803], ["O", 0.7185, 0.2107, 0.7307], ["O", 0.4768, 0.9811, 0.9602], ["O", 0.0067, 0.8087, 0.7088], ["Er", 0.0835, 0.373, 0.8686], ["O", 0.3661, 0.2246, 0.8601], ["O", 0.072, 0.4283, 0.8149], ["O", 0.6566, 0.1776, 0.9115], ["Nb", 0.5409, 0.1335, 0.7466], ["O", 0.7868, 0.3731, 0.8279], ["Er", 0.1334, 0.9151, 0.806], ["Nb", 0.4437, 0.3229, 0.6823], ["O", 0.855, 0.6639, 0.8226], ["O", 0.4674, 0.4581, 0.6566], ["O", 0.6621, 0.7736, 0.719], ["O", 0.408, 0.4777, 0.7664], ["Nb", 0.3312, 0.5411, 0.9304], ["O", 0.8923, 0.1789, 0.8513], ["Er", 0.319, 0.5563, 0.803], ["Nb", 0.9912, 0.5457, 0.8165], ["Er", 0.8131, 0.3229, 0.6877], ["O", 0.1838, 0.8175, 0.7607], ["O", 0.2812, 0.2939, 0.7039], ["Nb", 0.8096, 0.3047, 0.9312], ["O", 0.9888, 0.4926, 0.9594], ["O", 0.8413, 0.6717, 0.9574], ["O", 0.7058, 0.6302, 0.7634], ["Er", 0.0185, 0.159, 0.9322], ["O", 0.3464, 0.3748, 0.9061], ["O", 0.4119, 0.1551, 0.7187], ["O", 0.2884, 0.1284, 0.7956], ["O", 0.6595, 0.8431, 0.959], ["Er", 0.9935, 0.3583, 0.7569], ["O", 0.4818, 0.9791, 0.6609], ["O", 0.0176, 0.9762, 0.8429], ["O", 0.2327, 0.9427, 0.852], ["O", 0.8521, 0.1846, 0.6604], ["O", 0.0035, 0.5129, 0.6596], ["Er", 0.2863, 0.9461, 0.9365], ["O", 0.3578, 0.678, 0.6572], ["Er", 0.4948, 0.2199, 0.816], ["O", 0.9558, 0.8608, 0.7767], ["O", 0.1858, 0.0315, 0.908], ["Er", 0.2075, 0.5202, 0.6865], ["Er", 0.3115, 0.2559, 0.7542], ["O", 0.187, 0.559, 0.759], ["Er", 0.2423, 0.7496, 0.8706], ["O", 0.8365, 0.1811, 0.9586], ["Er", 0.5831, 0.9423, 0.9251], ["Er", 0.3158, 0.9668, 0.6874], ["Nb", 0.9827, 0.6408, 0.9392], ["Er", 0.7034, 0.7228, 0.9281], ["O", 0.191, 0.3566, 0.9557], ["O", 0.6824, 0.3407, 0.9597], ["O", 0.3671, 0.7263, 0.8351], ["Nb", 0.7361, 0.7179, 0.8003], ["O", 0.3215, 0.6502, 0.96], ["O", 0.9131, 0.0236, 0.7166], ["O", 0.441, 0.9251, 0.723], ["O", 0.1037, 0.231, 0.7624], ["O", 0.2197, 0.5484, 0.9001], ["O", 0.7051, 0.901, 0.8483], ["Er", 0.8421, 0.8469, 0.6865], ["Er", 0.9129, 0.0274, 0.7627], ["O", 0.1538, 0.8198, 0.6566], ["O", 0.4977, 0.6845, 0.9126], ["Er", 0.5464, 0.8805, 0.8122], ["O", 0.6087, 0.5075, 0.8966], ["O", 0.3889, 0.8897, 0.9025], ["Nb", 0.2932, 0.7477, 0.7465], ["O", 0.8434, 0.4902, 0.9128], ["O", 0.6319, 0.3281, 0.6638], ["O", 0.8946, 0.5351, 0.7112], ["O", 0.0006, 0.0064, 0.6578], ["O", 0.737, 0.8853, 0.7912], ["Er", 0.5059, 0.3422, 0.936], ["O", 0.0137, 0.3504, 0.7098], ["Er", 0.9365, 0.6806, 0.75], ["O", 0.1676, 0.3591, 0.6553], ["O", 0.1382, 0.721, 0.8145], ["O", 0.3512, 0.1594, 0.9585], ["Er", 0.0411, 0.1859, 0.6851]]}, "structure_after_r2scan": {"lattice_angstrom": [[9.567, 5.524, 0.0], [-9.567, 5.524, 0.0], [0.0, 0.0, 45.406]], "sites_fractional": [["Ga", 0.9989, 0.4993, 0.6186], ["Ga", 0.163, 0.8321, 0.6167], ["Ga", 0.9987, 0.0027, 0.6185], ["Ga", 0.1661, 0.3384, 0.6175], ["Ga", 0.3359, 0.669, 0.618], ["Ga", 0.3303, 0.1637, 0.6172], ["Ga", 0.4951, 0.4978, 0.6168], ["Ga", 0.6671, 0.836, 0.6178], ["Ga", 0.4979, 0.9974, 0.6204], ["Ga", 0.6576, 0.331, 0.6224], ["Ga", 0.833, 0.6672, 0.6177], ["Ga", 0.8332, 0.1685, 0.6208], ["N", 0.1654, 0.6656, 0.6043], ["N", 0.3323, 0.9982, 0.6043], ["N", 0.1667, 0.1692, 0.6043], ["N", 0.3335, 0.5026, 0.603], ["N", 0.5007, 0.8358, 0.6038], ["N", 0.4975, 0.3312, 0.6041], ["N", 0.665, 0.6651, 0.6048], ["N", 0.8328, 0.0037, 0.6041], ["N", 0.6636, 0.1674, 0.6067], ["N", 0.8283, 0.4964, 0.6059], ["N", 0.9975, 0.8349, 0.6036], ["N", 0.9966, 0.3341, 0.6039], ["Ga", 0.1665, 0.666, 0.561], ["Ga", 0.334, 0.9997, 0.561], ["Ga", 0.1666, 0.1671, 0.5611], ["Ga", 0.3332, 0.5004, 0.5605], ["Ga", 0.5002, 0.8342, 0.561], ["Ga", 0.5006, 0.3329, 0.561], ["Ga", 0.6665, 0.6667, 0.5611], ["Ga", 0.8334, 0.0014, 0.5613], ["Ga", 0.6665, 0.1669, 0.5625], ["Ga", 0.8321, 0.4986, 0.5618], ["Ga", 0.9996, 0.834, 0.5607], ["Ga", 0.9989, 0.333, 0.5611], ["N", 0.0, 0.5, 0.5466], ["N", 0.1667, 0.8333, 0.5466], ["N", 0.0, 0.0, 0.5466], ["N", 0.1667, 0.3333, 0.5466], ["N", 0.3333, 0.6667, 0.5466], ["N", 0.3333, 0.1667, 0.5466], ["N", 0.5, 0.5, 0.5466], ["N", 0.6667, 0.8333, 0.5466], ["N", 0.5, 0.0, 0.5466], ["N", 0.6667, 0.3333, 0.5466], ["N", 0.8333, 0.6667, 0.5466], ["N", 0.8333, 0.1667, 0.5466], ["Ga", 0.0, 0.5, 0.5035], ["Ga", 0.1667, 0.8333, 0.5035], ["Ga", 0.0, 0.0, 0.5035], ["Ga", 0.1667, 0.3333, 0.5035], ["Ga", 0.3333, 0.6667, 0.5035], ["Ga", 0.3333, 0.1667, 0.5035], ["Ga", 0.5, 0.5, 0.5035], ["Ga", 0.6667, 0.8333, 0.5035], ["Ga", 0.5, 0.0, 0.5035], ["Ga", 0.6667, 0.3333, 0.5035], ["Ga", 0.8333, 0.6667, 0.5035], ["Ga", 0.8333, 0.1667, 0.5035], ["N", 0.1667, 0.6667, 0.4894], ["N", 0.3333, 1.0, 0.4894], ["N", 0.1667, 0.1667, 0.4894], ["N", 0.3333, 0.5, 0.4894], ["N", 0.5, 0.8333, 0.4894], ["N", 0.5, 0.3333, 0.4894], ["N", 0.6667, 0.6667, 0.4894], ["N", 0.8333, 1.0, 0.4894], ["N", 0.6667, 0.1667, 0.4894], ["N", 0.8333, 0.5, 0.4894], ["N", 0.0, 0.8333, 0.4894], ["N", 1.0, 0.3333, 0.4894], ["Ga", 0.1667, 0.6667, 0.4463], ["Ga", 0.3333, 1.0, 0.4463], ["Ga", 0.1667, 0.1667, 0.4463], ["Ga", 0.3333, 0.5, 0.4463], ["Ga", 0.5, 0.8333, 0.4463], ["Ga", 0.5, 0.3333, 0.4463], ["Ga", 0.6667, 0.6667, 0.4463], ["Ga", 0.8333, 1.0, 0.4463], ["Ga", 0.6667, 0.1667, 0.4463], ["Ga", 0.8333, 0.5, 0.4463], ["Ga", 0.0, 0.8333, 0.4463], ["Ga", 1.0, 0.3333, 0.4463], ["N", 0.0, 0.5, 0.4322], ["N", 0.1667, 0.8333, 0.4322], ["N", 0.0, 0.0, 0.4322], ["N", 0.1667, 0.3333, 0.4322], ["N", 0.3333, 0.6667, 0.4322], ["N", 0.3333, 0.1667, 0.4322], ["N", 0.5, 0.5, 0.4322], ["N", 0.6667, 0.8333, 0.4322], ["N", 0.5, 0.0, 0.4322], ["N", 0.6667, 0.3333, 0.4322], ["N", 0.8333, 0.6667, 0.4322], ["N", 0.8333, 0.1667, 0.4322], ["Ga", 0.0, 0.5, 0.3891], ["Ga", 0.1667, 0.8333, 0.3891], ["Ga", 0.0, 0.0, 0.3891], ["Ga", 0.1667, 0.3333, 0.3891], ["Ga", 0.3333, 0.6667, 0.3891], ["Ga", 0.3333, 0.1667, 0.3891], ["Ga", 0.5, 0.5, 0.3891], ["Ga", 0.6667, 0.8333, 0.3891], ["Ga", 0.5, 0.0, 0.3891], ["Ga", 0.6667, 0.3333, 0.3891], ["Ga", 0.8333, 0.6667, 0.3891], ["Ga", 0.8333, 0.1667, 0.3891], ["N", 0.1667, 0.6667, 0.375], ["N", 0.3333, 1.0, 0.375], ["N", 0.1667, 0.1667, 0.375], ["N", 0.3333, 0.5, 0.375], ["N", 0.5, 0.8333, 0.375], ["N", 0.5, 0.3333, 0.375], ["N", 0.6667, 0.6667, 0.375], ["N", 0.8333, 1.0, 0.375], ["N", 0.6667, 0.1667, 0.375], ["N", 0.8333, 0.5, 0.375], ["N", 0.0, 0.8333, 0.375], ["N", 1.0, 0.3333, 0.375], ["H", 0.3333, 1.0, 0.3526], ["H", 0.1667, 0.1667, 0.3526], ["H", 0.3333, 0.5, 0.3526], ["H", 0.5, 0.8333, 0.3526], ["H", 0.6667, 0.6667, 0.3526], ["H", 0.6667, 0.1667, 0.3526], ["H", 0.8333, 0.5, 0.3526], ["H", 0.0, 0.8333, 0.3526], ["H", 1.0, 0.3333, 0.3526], ["Ga", 1.0, 0.4977, 0.9999], ["Ga", 0.1608, 0.826, 0.0038], ["Ga", 0.9991, 0.9999, 0.9987], ["Ga", 0.17, 0.334, 0.9969], ["Ga", 0.3338, 0.6655, 0.0008], ["Ga", 0.3306, 0.161, 0.0001], ["Ga", 0.4989, 0.498, 0.9981], ["Ga", 0.6651, 0.8337, 0.9977], ["Ga", 0.4971, 0.9962, 0.9995], ["Ga", 0.6654, 0.3321, 0.9986], ["Ga", 0.8338, 0.6672, 0.9999], ["Ga", 0.8312, 0.165, 0.9995], ["N", 0.1655, 0.6603, 0.0151], ["N", 0.33, 0.9943, 0.0147], ["N", 0.1671, 0.1682, 0.0133], ["N", 0.3341, 0.4976, 0.0133], ["N", 0.4998, 0.8313, 0.0141], ["N", 0.4996, 0.3323, 0.0131], ["N", 0.6658, 0.6654, 0.0124], ["N", 0.8305, 0.9991, 0.0134], ["N", 0.6647, 0.1657, 0.0133], ["N", 0.833, 0.4994, 0.0134], ["N", 0.9963, 0.8328, 0.0147], ["N", 0.0015, 0.3316, 0.0126], ["Ga", 0.1667, 0.6651, 0.0578], ["Ga", 0.3337, 0.9999, 0.0574], ["Ga", 0.1667, 0.1674, 0.0564], ["Ga", 0.3332, 0.4988, 0.0566], ["Ga", 0.5005, 0.8333, 0.0569], ["Ga", 0.5002, 0.3337, 0.0565], ["Ga", 0.6662, 0.6667, 0.0563], ["Ga", 0.8326, 0.9996, 0.0564], ["Ga", 0.6664, 0.1666, 0.0566], ["Ga", 0.8331, 0.4999, 0.0567], ["Ga", 0.9988, 0.8338, 0.0575], ["Ga", 0.0009, 0.3329, 0.0564], ["N", 0.0, 0.5, 0.0713], ["N", 0.1667, 0.8333, 0.0713], ["N", 0.0, 0.0, 0.0713], ["N", 0.1667, 0.3333, 0.0713], ["N", 0.3333, 0.6667, 0.0713], ["N", 0.3333, 0.1667, 0.0713], ["N", 0.5, 0.5, 0.0713], ["N", 0.6667, 0.8333, 0.0713], ["N", 0.5, 0.0, 0.0713], ["N", 0.6667, 0.3333, 0.0713], ["N", 0.8333, 0.6667, 0.0713], ["N", 0.8333, 0.1667, 0.0713], ["Ga", 0.0, 0.5, 0.1144], ["Ga", 0.1667, 0.8333, 0.1144], ["Ga", 0.0, 0.0, 0.1144], ["Ga", 0.1667, 0.3333, 0.1144], ["Ga", 0.3333, 0.6667, 0.1144], ["Ga", 0.3333, 0.1667, 0.1144], ["Ga", 0.5, 0.5, 0.1144], ["Ga", 0.6667, 0.8333, 0.1144], ["Ga", 0.5, 0.0, 0.1144], ["Ga", 0.6667, 0.3333, 0.1144], ["Ga", 0.8333, 0.6667, 0.1144], ["Ga", 0.8333, 0.1667, 0.1144], ["N", 0.1667, 0.6667, 0.1285], ["N", 0.3333, 1.0, 0.1285], ["N", 0.1667, 0.1667, 0.1285], ["N", 0.3333, 0.5, 0.1285], ["N", 0.5, 0.8333, 0.1285], ["N", 0.5, 0.3333, 0.1285], ["N", 0.6667, 0.6667, 0.1285], ["N", 0.8333, 1.0, 0.1285], ["N", 0.6667, 0.1667, 0.1285], ["N", 0.8333, 0.5, 0.1285], ["N", 0.0, 0.8333, 0.1285], ["N", 1.0, 0.3333, 0.1285], ["Ga", 0.1667, 0.6667, 0.1716], ["Ga", 0.3333, 1.0, 0.1716], ["Ga", 0.1667, 0.1667, 0.1716], ["Ga", 0.3333, 0.5, 0.1716], ["Ga", 0.5, 0.8333, 0.1716], ["Ga", 0.5, 0.3333, 0.1716], ["Ga", 0.6667, 0.6667, 0.1716], ["Ga", 0.8333, 1.0, 0.1716], ["Ga", 0.6667, 0.1667, 0.1716], ["Ga", 0.8333, 0.5, 0.1716], ["Ga", 0.0, 0.8333, 0.1716], ["Ga", 1.0, 0.3333, 0.1716], ["N", 0.0, 0.5, 0.1857], ["N", 0.1667, 0.8333, 0.1857], ["N", 0.0, 0.0, 0.1857], ["N", 0.1667, 0.3333, 0.1857], ["N", 0.3333, 0.6667, 0.1857], ["N", 0.3333, 0.1667, 0.1857], ["N", 0.5, 0.5, 0.1857], ["N", 0.6667, 0.8333, 0.1857], ["N", 0.5, 0.0, 0.1857], ["N", 0.6667, 0.3333, 0.1857], ["N", 0.8333, 0.6667, 0.1857], ["N", 0.8333, 0.1667, 0.1857], ["Ga", 0.0, 0.5, 0.2288], ["Ga", 0.1667, 0.8333, 0.2288], ["Ga", 0.0, 0.0, 0.2288], ["Ga", 0.1667, 0.3333, 0.2288], ["Ga", 0.3333, 0.6667, 0.2288], ["Ga", 0.3333, 0.1667, 0.2288], ["Ga", 0.5, 0.5, 0.2288], ["Ga", 0.6667, 0.8333, 0.2288], ["Ga", 0.5, 0.0, 0.2288], ["Ga", 0.6667, 0.3333, 0.2288], ["Ga", 0.8333, 0.6667, 0.2288], ["Ga", 0.8333, 0.1667, 0.2288], ["N", 0.1667, 0.6667, 0.2429], ["N", 0.3333, 1.0, 0.2429], ["N", 0.1667, 0.1667, 0.2429], ["N", 0.3333, 0.5, 0.2429], ["N", 0.5, 0.8333, 0.2429], ["N", 0.5, 0.3333, 0.2429], ["N", 0.6667, 0.6667, 0.2429], ["N", 0.8333, 1.0, 0.2429], ["N", 0.6667, 0.1667, 0.2429], ["N", 0.8333, 0.5, 0.2429], ["N", 0.0, 0.8333, 0.2429], ["N", 1.0, 0.3333, 0.2429], ["H", 0.3333, 1.0, 0.2654], ["H", 0.1667, 0.1667, 0.2654], ["H", 0.3333, 0.5, 0.2654], ["H", 0.5, 0.8333, 0.2654], ["H", 0.6667, 0.6667, 0.2654], ["H", 0.6667, 0.1667, 0.2654], ["H", 0.8333, 0.5, 0.2654], ["H", 0.0, 0.8333, 0.2654], ["H", 1.0, 0.3333, 0.2654], ["O", 0.1862, 0.7129, 0.7053], ["Nb", 0.8666, 0.9152, 0.8721], ["O", 0.3374, 0.1518, 0.6592], ["Nb", 0.5306, 0.5991, 0.738], ["O", 0.6243, 0.0912, 0.8338], ["Er", 0.5136, 0.8188, 0.6869], ["O", 0.0177, 0.5645, 0.8609], ["O", 0.5301, 0.4561, 0.7178], ["O", 0.8163, 0.738, 0.8874], ["O", 0.5476, 0.6375, 0.8145], ["O", 0.3851, 0.634, 0.7185], ["O", 0.3009, 0.4717, 0.8487], ["Nb", 0.2039, 0.0668, 0.8701], ["O", 0.0485, 0.0717, 0.891], ["O", 0.5298, 0.278, 0.7698], ["O", 0.4987, 0.4945, 0.9561], ["Nb", 0.4242, 0.4232, 0.8665], ["Nb", 0.9998, 0.6772, 0.6832], ["O", 0.8377, 0.1734, 0.7867], ["O", 0.672, 0.8366, 0.658], ["O", 0.1294, 0.7851, 0.9638], ["O", 0.8578, 0.6819, 0.6592], ["O", 0.9989, 0.0107, 0.9595], ["O", 0.556, 0.3985, 0.843], ["O", 0.9505, 0.3076, 0.9074], ["Nb", 0.8103, 0.2144, 0.8256], ["O", 0.7803, 0.963, 0.9018], ["O", 0.9152, 0.5093, 0.7769], ["Er", 0.7673, 0.525, 0.8677], ["O", 0.0992, 0.7709, 0.9073], ["O", 0.4134, 0.76, 0.7747], ["O", 0.4966, 0.036, 0.7834], ["O", 0.7069, 0.2133, 0.731], ["O", 0.4795, 0.9745, 0.9597], ["O", 0.9889, 0.8049, 0.7104], ["Er", 0.0785, 0.4064, 0.8679], ["O", 0.3065, 0.2334, 0.8498], ["O", 0.0573, 0.4326, 0.8153], ["O", 0.6546, 0.171, 0.911], ["Nb", 0.5308, 0.1342, 0.7473], ["O", 0.7947, 0.3747, 0.8342], ["Er", 0.1324, 0.9157, 0.8044], ["Nb", 0.4335, 0.317, 0.6833], ["O", 0.8366, 0.6417, 0.8229], ["O", 0.464, 0.4541, 0.6574], ["O", 0.6522, 0.763, 0.7166], ["O", 0.3929, 0.4818, 0.7677], ["Nb", 0.3161, 0.5317, 0.9298], ["O", 0.9215, 0.189, 0.8514], ["Er", 0.3079, 0.5675, 0.8035], ["Nb", 0.9751, 0.556, 0.8171], ["Er", 0.8101, 0.3272, 0.6889], ["O", 0.1629, 0.8101, 0.7604], ["O", 0.2663, 0.2813, 0.7035], ["Nb", 0.8033, 0.3047, 0.9304], ["O", 0.9833, 0.4976, 0.9582], ["O", 0.8428, 0.6724, 0.957], ["O", 0.6957, 0.6307, 0.7646], ["Er", 0.0047, 0.1576, 0.9317], ["O", 0.3224, 0.3634, 0.9033], ["O", 0.409, 0.1573, 0.7182], ["O", 0.2776, 0.1216, 0.7906], ["O", 0.6546, 0.8257, 0.9574], ["Er", 0.9907, 0.359, 0.7582], ["O", 0.4772, 0.9732, 0.6613], ["O", 0.0321, 0.9396, 0.8462], ["O", 0.2845, 0.977, 0.8463], ["O", 0.8496, 0.1911, 0.6613], ["O", 0.9993, 0.5161, 0.6609], ["Er", 0.2944, 0.9431, 0.9364], ["O", 0.3518, 0.6735, 0.6582], ["Er", 0.469, 0.1909, 0.8147], ["O", 0.9419, 0.8598, 0.78], ["O", 0.303, 0.0946, 0.9041], ["Er", 0.1987, 0.5228, 0.6876], ["Er", 0.3047, 0.2649, 0.7536], ["O", 0.1767, 0.5591, 0.7598], ["Er", 0.249, 0.7664, 0.8683], ["O", 0.8335, 0.1818, 0.9579], ["Er", 0.5817, 0.931, 0.9244], ["Er", 0.3173, 0.9682, 0.6871], ["Nb", 0.9846, 0.6501, 0.937], ["Er", 0.6725, 0.678, 0.9294], ["O", 0.181, 0.3494, 0.9549], ["O", 0.6673, 0.3343, 0.9574], ["O", 0.3745, 0.7437, 0.8349], ["Nb", 0.7286, 0.7302, 0.8031], ["O", 0.3231, 0.6451, 0.9601], ["O", 0.901, 0.022, 0.717], ["O", 0.4329, 0.9282, 0.7245], ["O", 0.0961, 0.2307, 0.7612], ["O", 0.2091, 0.5566, 0.9018], ["O", 0.7552, 0.8717, 0.8383], ["Er", 0.8365, 0.8509, 0.6863], ["Er", 0.9054, 0.0264, 0.7627], ["O", 0.1495, 0.8251, 0.6577], ["O", 0.4857, 0.6638, 0.9111], ["Er", 0.5489, 0.8907, 0.8103], ["O", 0.5867, 0.4812, 0.8961], ["O", 0.3908, 0.8782, 0.9028], ["Nb", 0.2794, 0.7459, 0.7465], ["O", 0.8451, 0.4922, 0.9115], ["O", 0.6317, 0.3276, 0.6643], ["O", 0.8873, 0.5365, 0.7121], ["O", 0.9944, 0.0123, 0.6586], ["O", 0.7057, 0.8713, 0.783], ["Er", 0.4743, 0.309, 0.9327], ["O", 0.0079, 0.3533, 0.711], ["Er", 0.9148, 0.6757, 0.7508], ["O", 0.1609, 0.3614, 0.6569], ["O", 0.1335, 0.726, 0.8157], ["O", 0.3408, 0.1438, 0.9604], ["Er", 0.031, 0.1884, 0.6863]]}, "definitions": "The barrier for holes is the channel's valence edge less the insulator's, and that for electrons is the insulator's conduction edge less the channel's. By our own rule, the glass's valence edge passes over one filled level for every 20 anions, which in oxides usually puts it 0.2 to 0.7 eV under the highest, and with nitrogen can put it further. Its conduction edge passes over up to as many empty levels that are spread over fewer than ten atoms.", "run_times": ["r²SCAN and HSE06 on the channel's crystal in our DFT code (4 atoms): 11 s on 16 vCPUs (Intel Xeon).", "melt, quench and vibrations of the glass with PET-MAD, 6 runs (99 atoms): 992 to 2,217 s each on 4 vCPUs (AMD EPYC, Intel Xeon).", "r²SCAN relaxation of the glass in our DFT code, 6 runs (99 atoms): 224 to 645 s each on 16 vCPUs (AMD EPYC, Intel Xeon).", "levels of the glass in our DFT code, once with HSE06 and twice with dielectric-dependent PBE0, 6 runs (99 atoms): 274 to 378 s each on 16 vCPUs (AMD EPYC).", "melt and quench of the insulator on the channel with PET-MAD, 10 runs (281 atoms): 888 to 5,914 s each on 16 vCPUs (AMD EPYC, Intel Xeon).", "r²SCAN relaxation of the stack in our DFT code, 10 runs (371 atoms): 535 to 1,474 s each on 16 vCPUs (AMD EPYC, Intel Xeon)."]}